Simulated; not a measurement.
{"formula": "NaAg3TiS4", "space_group": "P-43m", "property": "band gap", "method": {"name": "HSE06, without phonons or spin–orbit coupling, but for the values that name the coupling", "program": "dft", "known_error": "In our tests on nine compounds of Cu with an early transition metal, HSE06 was usually too wide, by 0.3 eV on average, and in two such oxides of Ag it was within 0.25."}, "notes": ["HSE06's band edges were sought on its k-mesh, at points where the ground state's bands lie at or near their edges, and where its own levels pointed to a narrower gap. So a place that symmetry doesn't fix is usually taken from those bands, and is only rough.", "Coordinates of k are in the reciprocal axes of the conventional cell."], "structure": {"cell": {"a": 6.024}, "sites": [["Na", "1a", 0, 0, 0], ["Ag", "3c", 0, 0.5, 0.5], ["Ti", "1b", 0.5, 0.5, 0.5], ["S", "4e", 0.2777, 0.2777, 0.2777]], "relaxed_in": "r²SCAN", "starting_structure": "a calculated one, made by putting other elements into a structure from the Materials Project or the Crystallography Open Database and relaxing it with the learned potential PET-OMat"}, "values": {"band_gap_eV": 2.48, "gap_type": "indirect", "valence_top_at": "R", "conduction_bottom_at": "Γ", "least_direct_gap_eV": 2.9, "least_direct_gap_at": "near k = (0.5, 0.5, 0.39)", "band_gap_with_spin_orbit_eV": 2.43}, "ground_state": {"method": "r²SCAN", "program": "dft", "energy_above_hull_meV_per_atom": 0, "band_gap_eV": 1.78, "magnetic_order": "none"}, "notes_on_the_results": {"notes": ["The gap with spin–orbit coupling is HSE06's, less the 0.05 eV that the coupling takes from the gap in r²SCAN on this structure."]}, "run_times": {"this_property": ["HSE06 single point with band energies (9 atoms, 54 k-points, bands at 3 k-points): 12 s on 16 vCPUs (AMD EPYC).", "r²SCAN+SOC single point with band energies (9 atoms, 54 k-points, with a search for the band edges over many further k-points): 37 s on 16 vCPUs (Intel Xeon).", "Together these used 13 vCPU-minutes.", "Of these, the runs added for a study of the band edges with spin–orbit coupling (methods run: r²SCAN+SOC) used 9.9 vCPU-minutes.", "A calculation may also rest on runs that weren't added for it."]}}